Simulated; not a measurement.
{"formula": "CaHfGeO5", "space_group": "C2/c", "property": "refractive index and optical absorption", "method": {"name": "r²SCAN by independent particles, moved to HSE06's gap, without excitons, local fields, phonons or spin–orbit coupling", "program": "dft", "known_error": "In our tests on 54 crystals with direct gaps over 1.2 eV, it missed the refractive index measured below the gap by 3% on average, while Abbe numbers were about a quarter too high, and absorption near the edge was often only half the measured."}, "notes": ["The remaining notes are on the crystal's structure and ground state.", "The gap in r²SCAN is typically 20 to 30% too narrow, by our tests."], "values": {"refractive_index_at_long_wavelengths": 1.83, "electronic_permittivity": 3.35, "refractive_index_at_589_nm": 1.85, "refractive_index_at_589_nm_by_polarisation": {"nearly perpendicular to the bc plane": 1.82, "along b": 1.86, "at 4° from c": 1.88}, "birefringence_at_long_wavelengths": 0.049, "birefringence_at_589_nm": 0.054, "abbe_number": 49, "onset_of_direct_absorption_at_1_per_μm_eV": 5.82, "onset_above_band_gap_eV": 0.19, "onset_of_direct_absorption_at_10_per_μm_eV": 6.8, "direct_absorption_at_589_nm_per_μm": 0, "efficiency_of_an_ideal_solar_cell_0.5_μm_thick_by_direct_absorption_percent": 0.0}, "structure": {"cell": {"a": 6.829, "b": 9.104, "c": 7.44, "beta": 113.41}, "sites": [["Ca", "4e", 0, 0.3295, 0.25], ["Hf", "4a", 0, 0, 0], ["Ge", "4e", 0, 0.6788, 0.25], ["O", "4e", 0, 0.0838, 0.25], ["O", "8f", 0.1112, 0.2104, 0.6212], ["O", "8f", 0.1796, 0.4425, 0.9179]], "relaxed_in": "r²SCAN", "starting_structure": "a calculated one from the Alexandria database"}, "ground_state": {"method": "r²SCAN", "program": "dft", "energy_above_hull_meV_per_atom": 0, "magnetic_order": "none"}, "notes_on_the_results": {"notes": ["Every transition is moved up by 1.11 eV, which makes the least direct gap 5.62 eV, as in HSE06. That is also its band gap.", "The transition across r²SCAN's least direct gap, at Γ, is weak: its Kane energy 2|p|²/m is 0.96 eV, as a mean over polarisations. The first transition at that point whose mean Kane energy is 1 eV or more lies 0.18 eV higher.", "Some polarisation reaches 1 per μm at 5.68 eV, and at 6.04 eV all of them do, a spread of 0.37 eV. The first polarisation lies at 9° from c and the last along b, 90° apart.", "Up to 13 eV, the mean ε₂, smoothed, has peaks of 5.0 at 8.2 eV and 3.5 at 11.2 eV.", "The onsets share the error of HSE06's gap. In our tests on crystals other than halides to which it gave 4 to 6 eV, HSE06 missed 14 measured band gaps by 0.4 eV on average, nearly always too narrow, and 28 edges of absorption by as much, either way."]}, "run_times": {"this_property": ["HSE06 single point with band energies (16 atoms, 24 k-points, bands at 2 k-points): 21 s on 16 vCPUs (Intel Xeon).", "r²SCAN single point with independent-particle optics, 2 runs (16 atoms, 84 k-points): 29 s (1 k-point for the optics, 50 empty bands) and 8.1 min (67 empty bands) on 4 vCPUs (AMD EPYC).", "Together these used 40 vCPU-minutes."]}}